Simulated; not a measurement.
{"formula": "C24H16Cu4N30", "space_group": "P-1", "property": "electric field gradients and quadrupole couplings", "method": {"name": "r²SCAN+rVV10", "program": "dft", "known_error": "In our tests on 74 crystals, none a known magnet or with a U, 83 quadrupole couplings lay typically 10% from the measured ones, but small ones can be far off, and in four salts with nearly degenerate d orbitals Fe's Mössbauer splittings were mostly 1.6 to 3 times too large."}, "notes": ["The gradients are for atoms at rest. Vzz is the tensor's principal value of largest size. A coupling is the size of eQVzz/h, for the isotope's tabulated quadrupole moment Q (Stone, IAEA, INDC(NDS)-0833, 2021). A site's number counts its element's sites in the structure's order.", "The gradients are those of the magnetic state, whose order, uneven filling of the orbitals or slight distortion can give a site a gradient or an asymmetry that the structure's symmetry forbids. Where it makes a site's atoms differ, the largest is given. An NQR line leaves out the hyperfine field of that order, which would split it.", "Our tests had no ²H, and no ¹⁴N in a molecule. Where water or a CH₃, NH₃ or NH₄ group turns, a measured coupling is an average, and can be far smaller.", "The remaining notes are on the crystal's structure and ground state.", "r²SCAN makes azides too stable beside N₂. So an azide can seem stable though the real one would release energy by giving off N₂.", "Without a U, the gap in r²SCAN+rVV10 of a compound with moments on an open d shell can be several times too narrow.", "r²SCAN+rVV10 can choose the wrong magnetic order, or give one to a crystal that really has none."], "caution": "Some of these results are doubtful; see the notes after them.", "structure": {"cell": {"a": 7.861, "b": 9.385, "c": 11.688, "alpha": 72.43, "beta": 84.32, "gamma": 75.16}, "sites": [["Cu", "2i", 0.0339, 0.0494, 0.3639], ["Cu", "2i", 0.3278, 0.9263, 0.8165], ["C", "2i", 0.0257, 0.1126, 0.8971], ["C", "2i", 0.0334, 0.3769, 0.7551], ["C", "2i", 0.085, 0.2172, 0.7881], ["C", "2i", 0.1012, 0.4598, 0.6488], ["C", "2i", 0.1311, 0.8667, 0.0342], ["C", "2i", 0.2193, 0.3816, 0.5791], ["C", "2i", 0.2722, 0.2222, 0.6208], ["C", "2i", 0.2954, 0.7449, 0.0587], ["C", "2i", 0.3492, 0.6488, 0.1718], ["C", "2i", 0.3664, 0.432, 0.9136], ["C", "2i", 0.4298, 0.3371, 0.0244], ["C", "2i", 0.4794, 0.4405, 0.8143], ["N", "2i", 0.0284, 0.7417, 0.8555], ["N", "2i", 0.0397, 0.3158, 0.0567], ["N", "2i", 0.1075, 0.7978, 0.7676], ["N", "2i", 0.15, 0.9076, 0.5142], ["N", "2i", 0.146, 0.9797, 0.9342], ["N", "2i", 0.1915, 0.9332, 0.2676], ["N", "2i", 0.2083, 0.1427, 0.7231], ["N", "2i", 0.2288, 0.2449, 0.325], ["N", "2i", 0.2656, 0.7934, 0.5205], ["N", "2i", 0.3092, 0.9681, 0.2017], ["N", "2i", 0.3772, 0.686, 0.5252], ["N", "2i", 0.3774, 0.185, 0.3191], ["N", "2i", 0.4062, 0.7486, 0.9619], ["N", "2i", 0.4247, 0.9915, 0.1345], ["N", "2i", 0.4711, 0.8782, 0.6815], ["H", "2i", 0.055, 0.5641, 0.1878], ["H", "2i", 0.061, 0.5843, 0.6223], ["H", "2i", 0.2301, 0.4945, 0.9078], ["H", "2i", 0.2758, 0.4415, 0.4962], ["H", "2i", 0.2626, 0.6511, 0.2491], ["H", "2i", 0.3696, 0.1548, 0.5733], ["H", "2i", 0.345, 0.3275, 0.1038], ["H", "2i", 0.4349, 0.5136, 0.7261]], "relaxed_in": "r²SCAN+rVV10", "starting_structure": "a measured one from the Crystallography Open Database"}, "values": {"sites": {"Cu1": {"Vzz_1e21_V_per_m2": -6.32, "asymmetry": 0.17, "Vzz_axis": "at 79° to its shortest bond (to N)", "isotope": "63Cu", "quadrupole_coupling_size_MHz": 33.6, "highest_NQR_line_MHz": 16.9}, "Cu2": {"Vzz_1e21_V_per_m2": -9.03, "asymmetry": 0.14, "Vzz_axis": "at 84° to its shortest bond (to N)", "isotope": "63Cu", "quadrupole_coupling_size_MHz": 48.1, "highest_NQR_line_MHz": 24.1}, "C1": {"Vzz_1e21_V_per_m2": 2.04, "asymmetry": 0.94}, "C2": {"Vzz_1e21_V_per_m2": 3.05, "asymmetry": 0.23}, "C3": {"Vzz_1e21_V_per_m2": -2.06, "asymmetry": 0.78}, "C4": {"Vzz_1e21_V_per_m2": 4.03, "asymmetry": 0.08}, "C5": {"Vzz_1e21_V_per_m2": 1.99, "asymmetry": 0.95}, "C6": {"Vzz_1e21_V_per_m2": 3.41, "asymmetry": 0.1}, "C7": {"Vzz_1e21_V_per_m2": 3.35, "asymmetry": 0.86}, "C8": {"Vzz_1e21_V_per_m2": -2.02, "asymmetry": 0.7}, "C9": {"Vzz_1e21_V_per_m2": 3.11, "asymmetry": 0.27}, "C10": {"Vzz_1e21_V_per_m2": 3.44, "asymmetry": 0.11}, "C11": {"Vzz_1e21_V_per_m2": 3.22, "asymmetry": 0.85}, "C12": {"Vzz_1e21_V_per_m2": 4.09, "asymmetry": 0.09}, "N1": {"Vzz_1e21_V_per_m2": -1.01, "asymmetry": 0.52, "isotope": "14N", "quadrupole_coupling_size_MHz": 0.499, "highest_NQR_line_MHz": 0.439}, "N2": {"Vzz_1e21_V_per_m2": -2.07, "asymmetry": 0.19, "isotope": "14N", "quadrupole_coupling_size_MHz": 1.03, "highest_NQR_line_MHz": 0.819}, "N3": {"Vzz_1e21_V_per_m2": 5.74, "asymmetry": 0.3, "isotope": "14N", "quadrupole_coupling_size_MHz": 2.84, "highest_NQR_line_MHz": 2.34}, "N4": {"Vzz_1e21_V_per_m2": 7.04, "asymmetry": 0.33, "isotope": "14N", "quadrupole_coupling_size_MHz": 3.48, "highest_NQR_line_MHz": 2.9}, "N5": {"Vzz_1e21_V_per_m2": -6.66, "asymmetry": 0.02, "isotope": "14N", "quadrupole_coupling_size_MHz": 3.29, "highest_NQR_line_MHz": 2.48}, "N6": {"Vzz_1e21_V_per_m2": 5.72, "asymmetry": 0.38, "isotope": "14N", "quadrupole_coupling_size_MHz": 2.83, "highest_NQR_line_MHz": 2.38}, "N7": {"Vzz_1e21_V_per_m2": -6.12, "asymmetry": 0.06, "isotope": "14N", "quadrupole_coupling_size_MHz": 3.03, "highest_NQR_line_MHz": 2.32}, "N8": {"Vzz_1e21_V_per_m2": -3.04, "asymmetry": 0.53, "isotope": "14N", "quadrupole_coupling_size_MHz": 1.5, "highest_NQR_line_MHz": 1.33}, "N9": {"Vzz_1e21_V_per_m2": -0.69, "asymmetry": 0.39, "isotope": "14N", "quadrupole_coupling_size_MHz": 0.343, "highest_NQR_line_MHz": 0.291}, "N10": {"Vzz_1e21_V_per_m2": -0.84, "asymmetry": 0.49, "isotope": "14N", "quadrupole_coupling_size_MHz": 0.416, "highest_NQR_line_MHz": 0.364}, "N11": {"Vzz_1e21_V_per_m2": -2.59, "asymmetry": 0.87, "isotope": "14N", "quadrupole_coupling_size_MHz": 1.28, "highest_NQR_line_MHz": 1.24}, "N12": {"Vzz_1e21_V_per_m2": -1.05, "asymmetry": 0.53, "isotope": "14N", "quadrupole_coupling_size_MHz": 0.518, "highest_NQR_line_MHz": 0.458}, "N13": {"Vzz_1e21_V_per_m2": -5.78, "asymmetry": 0.08, "isotope": "14N", "quadrupole_coupling_size_MHz": 2.86, "highest_NQR_line_MHz": 2.2}, "N14": {"Vzz_1e21_V_per_m2": -2.79, "asymmetry": 0.43, "isotope": "14N", "quadrupole_coupling_size_MHz": 1.38, "highest_NQR_line_MHz": 1.18}, "N15": {"Vzz_1e21_V_per_m2": 5.46, "asymmetry": 0.35, "isotope": "14N", "quadrupole_coupling_size_MHz": 2.7, "highest_NQR_line_MHz": 2.26}, "H1": {"Vzz_1e21_V_per_m2": 2.84, "asymmetry": 0.06, "isotope": "2H", "quadrupole_coupling_size_MHz": 0.196, "highest_NQR_line_MHz": 0.15}, "H2": {"Vzz_1e21_V_per_m2": 2.82, "asymmetry": 0.04, "isotope": "2H", "quadrupole_coupling_size_MHz": 0.195, "highest_NQR_line_MHz": 0.148}, "H3": {"Vzz_1e21_V_per_m2": 2.9, "asymmetry": 0.04, "isotope": "2H", "quadrupole_coupling_size_MHz": 0.2, "highest_NQR_line_MHz": 0.152}, "H4": {"Vzz_1e21_V_per_m2": 2.89, "asymmetry": 0.05, "isotope": "2H", "quadrupole_coupling_size_MHz": 0.2, "highest_NQR_line_MHz": 0.152}, "H5": {"Vzz_1e21_V_per_m2": 2.88, "asymmetry": 0.07, "isotope": "2H", "quadrupole_coupling_size_MHz": 0.199, "highest_NQR_line_MHz": 0.153}, "H6": {"Vzz_1e21_V_per_m2": 2.77, "asymmetry": 0.06, "isotope": "2H", "quadrupole_coupling_size_MHz": 0.191, "highest_NQR_line_MHz": 0.146}, "H7": {"Vzz_1e21_V_per_m2": 2.79, "asymmetry": 0.08, "isotope": "2H", "quadrupole_coupling_size_MHz": 0.193, "highest_NQR_line_MHz": 0.148}, "H8": {"Vzz_1e21_V_per_m2": 2.75, "asymmetry": 0.04, "isotope": "2H", "quadrupole_coupling_size_MHz": 0.19, "highest_NQR_line_MHz": 0.145}}}, "ground_state": {"method": "r²SCAN+rVV10", "program": "dft", "energy_above_hull_meV_per_atom": 385, "magnetic_order": "ferromagnetic", "kind_of_order_is_decided_in_this_method": false}, "notes_on_the_results": {"notes": ["By Löwdin's projections, Cu1's d orbitals hold 9.37 electrons, and dxy + dx²−y² − (dxz + dyz)/2 − dz² is −0.50, with z along the axis of Vzz; Cu2's d orbitals hold 9.32 electrons, and dxy + dx²−y² − (dxz + dyz)/2 − dz² is −0.52, with z along the axis of Vzz. These counts move charge from anions to cations, so they compare only between sites with like neighbours, and to about 0.03 electron. A positive imbalance makes Vzz more positive, but uneven p orbitals, which aren't counted, often outweigh it.", "Where the asymmetry is near 1, Vzz's sign and axis say little.", "The remaining notes are on the crystal's structure and ground state.", "Its volume ends 6% smaller than in the measured structure from which it began. The calculation leaves out thermal and zero-point expansion.", "The magnetic order is undecided, since the lowest states are too close to rank with confidence."]}, "run_times": {"this_property": ["r²SCAN+rVV10 single point with electric field gradients (74 atoms, 64 k-points, spin-polarised): 2.9 min on 16 vCPUs (AMD EPYC).", "r²SCAN+rVV10 single point (74 atoms, 64 k-points, spin-polarised): 3.8 min on 16 vCPUs (AMD EPYC).", "Together these used 1.8 vCPU-hours."]}}